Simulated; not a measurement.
{"title": "H₂O breaking the last Si–Ge back bond of (*Ge)Si(OH)₃, on Si₀.₅Ge₀.₅(100)-(2×1), with one H on each dimer atom (after 2 H₂O), at site 4", "sort": "cleavage of the last back bond", "process": "chemical etching, by neutral molecules or atoms in a vacuum, with no ions, light or solvent", "equation": "(*Ge)Si(OH)₃ + H₂O(g) → *GeH + Si(OH)₄(g)", "notation": "A star marks an atom that is bound to the rest of the solid, a dot a dangling bond, and (g) one molecule or atom in the gas.", "surface": "Si₀.₅Ge₀.₅(100)-(2×1), with one H on each dimer atom. On the reacting Si atom, OH took the place of H. The surface had already been through (*Ge)₂(*GeH)Si(OH) + H₂O(g) → (*Ge)₂Si(OH)₂ + *GeH₂. Then came (*Ge)₂Si(OH)₂ + H₂O(g) → (*Ge)Si(OH)₃ + *GeH. Each earlier step gave the lowest such product that a search found, whatever its barrier.", "molecules": ["H₂O, water"], "series": [{"series": "A molecule breaks one of a surface atom's bonds (the etchant: H₂O; the surface: Si₀.₅Ge₀.₅(100)-(2×1), with one H on each dimer atom; the site: 4; the bond: to *Ge (a back bond); the atom's end groups: (OH)₃; the atom's bonds to the solid: 1; the earlier steps: 2 × H₂O)", "what_changes": "the proton's relay", "here": "none"}, {"series": "A molecule breaks one of a surface atom's bonds (the etchant: H₂O; the proton's relay: none; the atom's end groups: (OH)₃; the atom's bonds to the solid: 1; the earlier steps: 2 × H₂O; the kind of bond: one to the solid)", "what_changes": "the surface and its site", "here": "Si₀.₅Ge₀.₅(100)-(2×1), with one H on each dimer atom; site 4; (*Ge)Si(OH)₃; bond to *Ge (a back bond)"}, {"series": "A molecule breaks one of a surface atom's bonds (the etchant: H₂O; the proton's relay: none; the surface: Si₀.₅Ge₀.₅(100)-(2×1), with one H on each dimer atom; the site: 4; the atom's end groups at first: (OH); the kind of bond: one to the solid; the earlier steps' gas: H₂O)", "what_changes": "the number of earlier steps on that atom, and where an atom has unlike bonds the one that breaks", "here": "2, (*Ge)Si(OH)₃, bond to *Ge (a back bond)"}], "method": {"slab": "The slab was cut from the bulk crystal, with 7 atomic layers and an H-capped back. The lowest 2 layers and their H are held. For this record DFT relaxed all but the 32 held atoms of the slab's 87 (Ge₂₈Si₂₈H₂₈O₃), in a periodic cell of 11.07 by 11.07 Å at 90° (1.22 nm²) that is 27.5 Å high. The cell's sides and the held atoms' places were set beforehand, with our DFT code, another plane-wave PAW code.", "dft": "Plane-wave PAW DFT in VASP 6.6.1, with a cutoff of 500 eV, a 2×2 mesh of k-points shifted from Γ by 0.5 and 0.5 of a step, Gaussian smearing of 0.01 eV and a dipole correction. Each gas is one molecule in a box, at the same cutoff. The PAW datasets are VASP's Ge_GW, Ge_d, H_GW, O_GW_new and Si, whose projectors are applied in real space on slabs. Of an element's two, the one with the d shell as valence is for its atoms in the bonds that the search named, those that leave, those bound to N, O or F before the step, and a gas's. Structures were converged on r²SCAN+rVV10's own forces, to 0.03 eV/Å unless a doubt says otherwise, by our optimiser, in which a learned potential only chooses the next point. Each energy is then a single point from a fresh start, with its total moment held at a whole number. Where a closed shell on a slab had orbitals that polarise easily, or a narrow gap, a start with opposed moments was tried too, and a triplet if that won, if the gap was narrow or, in r²SCAN+rVV10, if one atom had filled and empty levels close together. A molecule with a small gap was tried at other total moments. Other methods began from r²SCAN+rVV10's moments, and on a slab kept an open shell's total. The lowest state is given, and that search can miss a lower one. The values in HSE06-D3(BJ), rev-vdW-DF2 and RPBE are such single points on r²SCAN+rVV10's structures, and not those methods' own minima or saddles. RPBE has no dispersion term, so can put a state that dispersion binds, as it does a large adsorbed molecule, far too high. Short launches in RPBE start each run, seed its spins, and print the charges of r²SCAN+rVV10's orbitals, which they then hold still. Their energies and forces, of which VASP can warn, aren't used. HSE06's exact exchange is on VASP's coarser grid (PRECFOCK = Fast), which by an estimate puts about 1% of such cases off by 0.02 to 0.05 eV, or over 10% of a small value.", "search": "Paths were searched with the potential PET-MAD (PET-MAD-S 1.6, learned from r²SCAN without spin), with D3(BJ) added. From 1 choice of reacting atoms it relaxed 140 poses with the bonds half made, tried to climb from 23 of them to saddles, and drove the bonds from 10 other starts, and found 10 paths, repeats included. 6 of the lowest paths were then tried in DFT. The record gives one that runs downhill from the gas if there is one, and otherwise the lowest, preferring those without side reactions. Each saddle has a negative curvature in DFT, and was followed down on both sides. A lower path, or another reaction altogether, may exist. Any barrier between the gas and the path's start wasn't searched for in DFT. Beside those counts, a second search from 40 new starts, with another learned potential, offered DFT no further path. The lowest product was also sought by a second search, from new starts.", "clusters": "A value “on a cluster” is the slab's in HSE06-D3(BJ), plus the named method's less HSE06-D3(BJ)'s on H14Ge4O4Si, which is cut from each structure around the reacting atoms, with H on its 8 cut bonds. A gas is its own cluster. Those runs are PySCF's, all-electron and scalar-relativistic (X2C), with density fitting and no counterpoise correction. The functionals are in x2c-TZVPPall with added diffuse functions, and the VV10 and rVV10 terms are evaluated on densities that were converged without them. Whatever the cluster leaves out, such as most of a molecule's binding by dispersion, stays the hybrid's. As a test of the cut, the change from r²SCAN+rVV10 to HSE06-D3(BJ) in the barrier differs by 0.00 eV between cluster and slab, or 0% of that value. In six steps of deposition, ωB97M-V's values on a cluster lay a mean 0.07 eV (6%) from its values on the whole slab in our DFT code, mostly binding more, and 0.19 eV (25%) for one adsorption.", "zero_point_terms": "They are harmonic, from the vibrations of 15 atoms at and around the reacting bonds, with all the others held. DFT's are from central differences of 0.03 Å, which soften the turning of an X–H, so that a free H₂'s or HF's reads up to about 200i cm⁻¹. "}, "known_errors": ["Where 17 saddles from the same search were set against experiments, mostly for small molecules on silicon and metals, r²SCAN+rVV10's energy from the gas was off by 0.38 eV on average (70% of their mean size), and too low in 16. Against seven measured activation energies of eliminations from silanes, halodisilanes and germanes in the gas, r²SCAN+rVV10 with zero-point terms was off by 0.18 eV on average (8%), and missed our mark on the changes between like reactions (0.28 eV off, or about 100% of their mean size). On those molecules ωB97M-V (7%) and CCSD(T) (5%) met our marks. The highest step of one atom's removal didn't predict the measured activation energies of eight whole etches of Si and SiO₂, and missed our mark. Three of those, all by halogens or their atoms, had a stage for which no path to a stable product was found, and the other five were off by 0.8 eV on average (about 80%). These checks, and any counts of repeated searches, are from calculations in our DFT code, another code. The quickest 26 of 28 steps that were searched afresh in both codes had the same sort of outcome, though in one a search found only a part of the path. Their r²SCAN+rVV10 barriers and other energies differed by a mean 0.018 eV (under 2%), and by at most 0.05 eV but for two reaction energies (0.13 and 0.28 eV), whose searches probably found different products. The other 2 weren't compared.", "In a random 44 steps with a whole barrier, a harder search from another seed moved that by a mean 0.04 eV (3%), and lowered no highest saddle by over 0.05 eV, but in two it found only a barrier 0.3 or 0.5 eV (5 or 48%) higher. Of eight with a partial or stray path, it lowered one by 1.05 eV (75% of those barriers' mean). Of 11 with no barrier, it gave a saddle in one. ", "Energies are electronic ones, extrapolated to no smearing, with no zero-point, thermal or entropy terms and no spin–orbit coupling. They hold for this slab and coverage, and the slab's size wasn't varied for this case.", "A surface that earlier steps prepared may not be in its lowest form. ", "The earlier steps leave the group in a pit, where its neighbours' new atoms can press on it, and its leaving relieves that strain. "], "doubts": ["The alloy is one random arrangement, with each layer half Ge and every dimer Si–Ge, whereas Ge gathers at a real face."], "reacting_bonds": {"mechanism_searched": "The reacting Si atom gains OH, and the Ge atom from which it parts gains H.", "site_and_mechanism": "directly", "bonds_to_form": ["Si53–O88", "Ge46–H89"], "bonds_to_break": ["O88–H89", "Si53–Ge46"]}, "outcome": "One saddle was found on the path.", "values": [{"quantity": "barrier", "definition": "The energy of the saddle less that of the adsorbed complex. The path itself starts 0.27 eV above the latter, and no barrier between those two was calculated.", "eV": {"r²SCAN+rVV10": 1.13, "HSE06-D3(BJ)": 1.22, "rev-vdW-DF2": 1.09, "RPBE": 1.15, "ωB97M-V on a cluster": 1.19}, "agreement": "The slab's 3 methods with dispersion span 0.13 eV, or 12% of r²SCAN+rVV10's value.", "zero_point_term_to_add_eV": {"r²SCAN+rVV10": 0.02}}, {"quantity": "saddle's energy from the gas", "definition": "The energy of the saddle less that of the reactants apart. It's negative where the saddle lies below the gas's level.", "eV": {"r²SCAN+rVV10": 0.66, "HSE06-D3(BJ)": 0.79, "rev-vdW-DF2": 0.66, "RPBE": 0.99, "ωB97M-V on a cluster": 0.77}, "agreement": "The slab's 3 methods with dispersion agree on the sign, and span 0.13 eV, or 20% of r²SCAN+rVV10's value. RPBE, without dispersion, has the same sign as r²SCAN+rVV10.", "zero_point_term_to_add_eV": {"r²SCAN+rVV10": 0.12}}, {"quantity": "reverse barrier", "definition": "The energy of the saddle less that of the path's end.", "eV": {"r²SCAN+rVV10": 1.96, "HSE06-D3(BJ)": 1.96, "rev-vdW-DF2": 1.77, "RPBE": 2.12, "ωB97M-V on a cluster": 2.11}, "agreement": "The slab's 3 methods with dispersion span 0.19 eV, or 10% of r²SCAN+rVV10's value.", "zero_point_term_to_add_eV": {"r²SCAN+rVV10": 0.12}}, {"quantity": "adsorption energy", "definition": "The energy of the adsorbed complex less that of the reactants apart. It's negative where the gas binds, before it reacts. Only places near the reacting sites were searched.", "eV": {"r²SCAN+rVV10": -0.48, "HSE06-D3(BJ)": -0.43, "rev-vdW-DF2": -0.42, "RPBE": -0.16, "ωB97M-V on a cluster": -0.42}, "agreement": "The slab's 3 methods with dispersion agree on the sign, and span 0.06 eV, or 12% of r²SCAN+rVV10's value. RPBE, without dispersion, has the same sign as r²SCAN+rVV10.", "zero_point_term_to_add_eV": {"r²SCAN+rVV10": 0.1}}, {"quantity": "reaction energy", "definition": "The energy of the products apart less that of the reactants apart. It's negative where the step releases energy. The surface after was relaxed from this path's end, and may not be in its lowest form.", "eV": {"r²SCAN+rVV10": -0.9, "HSE06-D3(BJ)": -0.7, "rev-vdW-DF2": -0.72, "RPBE": -1.37, "ωB97M-V on a cluster": -0.89}, "agreement": "The slab's 3 methods with dispersion agree on the sign, and span 0.20 eV, or 22% of r²SCAN+rVV10's value. RPBE, without dispersion, has the same sign as r²SCAN+rVV10.", "zero_point_term_to_add_eV": {"r²SCAN+rVV10": -0.01}}, {"quantity": "reaction energy before anything leaves", "definition": "The energy of the path's end less that of the reactants apart.", "eV": {"r²SCAN+rVV10": -1.3, "HSE06-D3(BJ)": -1.16, "rev-vdW-DF2": -1.1, "RPBE": -1.12, "ωB97M-V on a cluster": -1.34}, "agreement": "The slab's 3 methods with dispersion agree on the sign, and span 0.20 eV, or 15% of r²SCAN+rVV10's value. RPBE, without dispersion, has the same sign as r²SCAN+rVV10.", "zero_point_term_to_add_eV": {"r²SCAN+rVV10": 0.0}}, {"quantity": "desorption energy of what leaves", "definition": "The energy of the products apart less that of the path's end. It includes the surface's relaxation afterwards, and no barrier to it was searched for.", "eV": {"r²SCAN+rVV10": 0.41, "HSE06-D3(BJ)": 0.46, "rev-vdW-DF2": 0.39, "RPBE": -0.25, "ωB97M-V on a cluster": 0.45}, "agreement": "The slab's 3 methods with dispersion agree on the sign, and span 0.07 eV, or 17% of r²SCAN+rVV10's value. RPBE, without dispersion, has the opposite sign to r²SCAN+rVV10.", "zero_point_term_to_add_eV": {"r²SCAN+rVV10": -0.01}}], "rate_constants": {"about": "log₁₀ of rates in s⁻¹ over one saddle at one site, by harmonic transition-state theory. Each takes its method's energies, and r²SCAN+rVV10's quantum vibrations of the atoms that the zero-point terms cover, with those under 50 cm⁻¹ raised to that. The spread is that of the methods with dispersion. It isn't the whole error, since tunnelling, other paths, anharmonic motion and the other atoms' entropy are left out. None is given where a barrier is too low for the theory, or from a molecule that the method binds by under 3kT. They haven't been checked against measurements, and aren't rates of growth or etching.", "tables": [{"of": "From the gas over the saddle. It's for a free site and an ideal gas at 1 Torr, and holds while adsorbed molecules mostly desorb again. None is given where they would mostly fill the site.", "rates": [{"celsius": 25, "log10_per_second": {"r²SCAN+rVV10": -10.9, "HSE06-D3(BJ)": -13.3, "rev-vdW-DF2": -11.1, "RPBE": -16.6, "ωB97M-V on a cluster": -12.9}, "spread_in_decades": 2.4}, {"celsius": 250, "log10_per_second": {"r²SCAN+rVV10": -5.6, "HSE06-D3(BJ)": -6.9, "rev-vdW-DF2": -5.7, "RPBE": -8.8, "ωB97M-V on a cluster": -6.7}, "spread_in_decades": 1.3}, {"celsius": 600, "log10_per_second": {"r²SCAN+rVV10": -2.7, "HSE06-D3(BJ)": -3.5, "rev-vdW-DF2": -2.7, "RPBE": -4.6, "ωB97M-V on a cluster": -3.4}, "spread_in_decades": 0.8}]}, {"of": "From the adsorbed complex over the saddle. The molecule can desorb instead, so this doesn't rank gases by how readily they react.", "rates": [{"celsius": 25, "log10_per_second": {"r²SCAN+rVV10": -7.8, "HSE06-D3(BJ)": -9.3, "rev-vdW-DF2": -7.0, "RPBE": null, "ωB97M-V on a cluster": -8.8}, "spread_in_decades": 2.3}, {"celsius": 250, "log10_per_second": {"r²SCAN+rVV10": 0.5, "HSE06-D3(BJ)": -0.4, "rev-vdW-DF2": 0.9, "RPBE": null, "ωB97M-V on a cluster": -0.1}, "spread_in_decades": 1.3}, {"celsius": 600, "log10_per_second": {"r²SCAN+rVV10": 4.8, "HSE06-D3(BJ)": 4.3, "rev-vdW-DF2": 5.1, "RPBE": null, "ωB97M-V on a cluster": 4.4}, "spread_in_decades": 0.8}]}, {"of": "Backwards from the path's end over the saddle. The molecule can desorb instead, so this doesn't rank gases by how readily they react.", "rates": [{"celsius": 25, "log10_per_second": {"r²SCAN+rVV10": -24.0, "HSE06-D3(BJ)": -23.9, "rev-vdW-DF2": -20.8, "RPBE": null, "ωB97M-V on a cluster": -26.5}, "spread_in_decades": 5.7}, {"celsius": 250, "log10_per_second": {"r²SCAN+rVV10": -9.1, "HSE06-D3(BJ)": -9.1, "rev-vdW-DF2": -7.3, "RPBE": null, "ωB97M-V on a cluster": -10.5}, "spread_in_decades": 3.2}, {"celsius": 600, "log10_per_second": {"r²SCAN+rVV10": -1.2, "HSE06-D3(BJ)": -1.2, "rev-vdW-DF2": -0.1, "RPBE": null, "ωB97M-V on a cluster": -2.1}, "spread_in_decades": 2.0}]}]}, "notes": ["A separate search over sites and conformers found no product of this equation alone that lies more than 0.05 eV below this path's."], "states": {"about": "All of these are r²SCAN+rVV10's, unless a key names another method. An atom's number is its place in the cell, and a bonded neighbour is any atom within about 1.3 times the sum of the covalent radii, which at a saddle can be a mere contact. Energies count from the surface before the step, with any arriving gas far away. An imaginary wavenumber is from DFT's curvature along a direction that the optimiser's model gave, so its size is roughly a lower limit. Stiff vibrations are the harmonic ones above 1300 cm⁻¹, of the atoms around the reacting bonds alone. A slab's gap and edges are those of the whole thin slab at its k-points, surface states and underside included, so they aren't the material's own. Those points omit Γ, so they can overstate even the slab's gap, and serve only to compare states. Where a molecule has no bound empty level, its LUMO is a state of its box. The dipole is the whole cell's, and is positive where its positive end is on top. Bader's charges are left out where their basins were doubtful, and on a slab with covalent bonds between like atoms, where their signs can mislead. Hirshfeld's are on another scale, and are usually several times smaller. ", "in_order": [{"state": "the surface before the step", "is": "a minimum", "lengths_Å": {"Si53–Ge46": 2.39}, "stiff_vibrations_per_cm": [2037, 3688, 3706, 3800], "bonded_neighbours_Å": {"Ge46": "Si53 2.39, Ge33 2.45, Ge54 2.45, Ge38 2.47", "Si53": "O82 1.63, O85 1.64, O80 1.64, Ge46 2.39"}, "hirshfeld_charges_e": {"Ge46": -0.01, "Si53": 0.42}, "gap_eV": {"r²SCAN+rVV10": 1.75, "HSE06-D3(BJ)": 2.14}, "band_edges_from_the_vacuum_eV": {"r²SCAN+rVV10": {"highest_filled": -5.14, "lowest_empty": -3.4}, "HSE06-D3(BJ)": {"highest_filled": -5.39, "lowest_empty": -3.24}}, "dipole_e_Å": -0.05}, {"state": "the arriving gas", "is": "a molecule of H₂O", "lengths_Å": {"O88–H89": 0.96}, "stiff_vibrations_per_cm": [1629, 3778, 3882], "bonded_neighbours_Å": {"O88": "H89 0.96, H90 0.96", "H89": "O88 0.96"}, "hirshfeld_charges_e": {"O88": -0.31, "H89": 0.15}, "homo_lumo_gap_eV": {"r²SCAN+rVV10": 7.19, "HSE06-D3(BJ)": 7.95}}, {"state": "the adsorbed complex", "is": "a minimum off the path, the lowest that was found with the gas whole, which may lie at another site", "energy_eV": -0.48, "lengths_Å": {"O88–H89": 0.97, "O88–H84": 1.77, "H89–O85": 2.07}, "stiff_vibrations_per_cm": [1615, 2035, 3376, 3646, 3665, 3796, 3823], "bonded_neighbours_Å": {"H84": "O82 0.98", "O85": "H87 0.97, Si53 1.65", "O88": "H90 0.96, H89 0.97", "H89": "O88 0.97"}, "hirshfeld_charges_e": {"H84": 0.12, "O85": -0.27, "O88": -0.25, "H89": 0.13}, "gap_eV": {"r²SCAN+rVV10": 1.74, "HSE06-D3(BJ)": 2.14}, "dipole_e_Å": -0.11}, {"state": "the path's start", "is": "a minimum", "energy_eV": -0.2, "lengths_Å": {"Si53–O88": 3.99, "Ge46–H89": 4.19, "O88–H89": 0.97, "Si53–Ge46": 2.4}}, {"state": "the saddle", "is": "a saddle", "energy_eV": 0.66, "lengths_Å": {"Si53–O88": 1.9, "Ge46–H89": 3.12, "O88–H89": 1.0, "Si53–Ge46": 2.78}, "angles_deg": {"H89–O88–Si53": 116, "Ge46–Si53–O88": 79, "O88–H89–Ge46": 76, "Si53–Ge46–H89": 50}, "stiff_vibrations_per_cm": [1551, 2048, 3140, 3641, 3671, 3693, 3855], "bonded_neighbours_Å": {"Ge46": "Ge54 2.47, Ge38 2.50, Ge33 2.50, Si53 2.78", "Si53": "O85 1.63, O80 1.64, O82 1.66, O88 1.90, Ge46 2.78", "O88": "H90 0.97, H89 1.00, Si53 1.90", "H89": "O88 1.00"}, "hirshfeld_charges_e": {"Ge46": -0.04, "Si53": 0.48, "O88": -0.13, "H89": 0.13}, "gap_eV": {"r²SCAN+rVV10": 1.57, "HSE06-D3(BJ)": 1.95}, "dipole_e_Å": 0.17}, {"state": "the path's end", "is": "a minimum", "energy_eV": -1.3, "lengths_Å": {"Si53–O88": 1.63, "Ge46–H89": 1.53, "O88–H89": 2.86, "Si53–Ge46": 4.18}, "stiff_vibrations_per_cm": [2096, 2126, 3714, 3799, 3856, 3862], "bonded_neighbours_Å": {"Ge46": "H89 1.53, Ge54 2.42, Ge38 2.43, Ge33 2.44", "Si53": "O85 1.63, O82 1.63, O88 1.63, O80 1.64", "O88": "H90 0.96, Si53 1.63", "H89": "Ge46 1.53"}, "hirshfeld_charges_e": {"Ge46": 0.06, "Si53": 0.54, "O88": -0.29, "H89": -0.06}, "gap_eV": {"r²SCAN+rVV10": 1.81, "HSE06-D3(BJ)": 2.21}, "dipole_e_Å": 0.03}, {"state": "the surface after the step", "is": "a minimum", "lengths_Å": {"Ge46–H89": 1.53}, "stiff_vibrations_per_cm": [2068, 2090], "bonded_neighbours_Å": {"Ge46": "H89 1.53, Ge54 2.42, Ge38 2.43, Ge33 2.44", "H89": "Ge46 1.53"}, "hirshfeld_charges_e": {"Ge46": 0.05, "H89": -0.06}, "gap_eV": {"r²SCAN+rVV10": 1.8, "HSE06-D3(BJ)": 2.21}, "band_edges_from_the_vacuum_eV": {"r²SCAN+rVV10": {"highest_filled": -5.09, "lowest_empty": -3.29}, "HSE06-D3(BJ)": {"highest_filled": -5.31, "lowest_empty": -3.11}}, "dipole_e_Å": 0.0}, {"state": "the leaving gas", "is": "a molecule of SiH₄O₄", "lengths_Å": {"Si53–O88": 1.63}, "stiff_vibrations_per_cm": [3855, 3855, 3863, 3863], "bonded_neighbours_Å": {"Si53": "O82 1.63, O85 1.63, O80 1.63, O88 1.63", "O88": "H90 0.96, Si53 1.63"}, "hirshfeld_charges_e": {"Si53": 0.55, "O88": -0.31}, "homo_lumo_gap_eV": {"r²SCAN+rVV10": 7.22, "HSE06-D3(BJ)": 7.95}}]}, "structures": {"about": "Positions in Å of the reacting groups and the atoms that hold them, with the vacuum along +z. The minima and saddles are r²SCAN+rVV10's. The slab is periodic in its plane, so two bonded atoms may be printed a cell apart.", "the path's start": "Ge33 2.76 5.52 12.62; Ge38 -0.06 8.22 12.54; Ge46 1.40 6.95 14.09; Si53 1.13 5.64 16.08; Ge54 2.32 8.96 15.15; O80 0.91 4.02 15.96; H81 0.01 3.69 16.01; O82 2.63 5.79 16.72; H84 3.03 4.97 17.02; O85 0.06 6.28 17.14; H87 -0.77 6.62 16.78; O88 -0.25 8.95 17.83; H89 0.17 8.08 17.92; H90 0.28 9.55 18.38", "the saddle": "Ge33 2.69 5.56 12.68; Ge38 -0.01 8.20 12.56; Ge46 1.27 6.88 14.26; Si53 1.25 6.04 16.91; Ge54 2.34 8.95 15.09; O80 2.83 5.70 16.60; H81 3.06 5.39 15.71; O82 1.47 6.41 18.51; H84 2.32 6.11 18.86; O85 0.17 4.83 16.91; H87 -0.20 4.59 16.05; O88 0.16 7.59 17.00; H89 -0.73 7.53 16.56; H90 0.05 7.78 17.96", "the path's end": "Ge33 2.74 5.50 12.62; Ge38 -0.04 8.29 12.44; Ge46 1.40 7.04 13.96; Si53 1.25 5.31 17.76; Ge54 2.31 8.93 15.17; O80 2.64 5.53 16.92; H81 3.20 4.75 16.84; O82 1.51 4.71 19.25; H84 2.08 5.23 19.83; O85 0.25 4.19 17.13; H87 -0.10 4.37 16.25; O88 0.64 6.82 17.75; H89 0.52 6.27 14.94; H90 -0.25 6.93 18.11"}, "run_times": ["relaxations with the learned potential PET-MAD and D3(BJ), 2 runs (81 to 87 atoms): 58 to 724 s each on 8 vCPUs (AMD EPYC).", "search for the lowest product with the learned potential PET-MAD and D3(BJ), 3 runs (84 to 90 atoms): 167 to 287 s each on 16 vCPUs (AMD EPYC).", "search for the step's paths with the learned potential PET-MAD and D3(BJ) (90 atoms): 5,674 s on 16 vCPUs (Intel Xeon).", "starts for a second search with the learned potential PET-MAD and D3(BJ) (90 atoms): 365 s on 8 vCPUs (AMD EPYC).", "searches for saddles and their ends with a learned potential, and not DFT (90 atoms): 50 s on one shared H100.", "first guesses at the step's saddles with the learned potential PET-MAD and D3(BJ) (90 atoms): 257 s on 16 vCPUs (AMD EPYC).", "relaxations with a learned potential, and not DFT (81 atoms): 17 s on one shared H100.", "checks of the proposed structures with the learned potential PET-MAD and D3(BJ) (90 atoms): 75 s on 8 vCPUs (AMD EPYC).", "single points of a molecule or a capped cluster in HSE06-D3(BJ), ωB97M-V, r²SCAN+rVV10, in a triple-zeta basis, in PySCF, 4 runs (20 to 23 atoms): 142 to 246 s each on 16 vCPUs (AMD EPYC).", "single points of a molecule or a capped cluster in HSE06-D3(BJ), ωB97M-V, r²SCAN+rVV10, in a triple-zeta basis, in PySCF, 3 runs (3 to 14 atoms): 12 to 80 s each on 8 vCPUs (AMD EPYC)."]}